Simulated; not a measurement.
{"formula": "Sr2AgAu3Bi4", "space_group": "P-4m2", "property": "relaxed structure and formation energy", "method": {"name": "r²SCAN+rVV10", "program": "dft"}, "notes": ["The values with spin–orbit coupling rest on a further run, with no atom moved. All the others leave it out. In our tests on four compounds of Pb, formation energies lay 0.12 eV per atom below measured enthalpies on average without the coupling, and 0.03 below with it.", "The hull is built from a list of measured and predicted phases of these elements, in the same method. Most of those were relaxed by a learned potential and then loosely by DFT, which in a few left the potential's cell as it was.", "In our tests the cohesive energies of 22 transition metals missed by 0.4 eV per atom on average, and a compound carries its elements' errors in proportion.", "Without spin–orbit coupling, which lowers free atoms of Tl, Pb, Bi and Po, the cohesive energy is too high.", "The states at the Fermi level are averaged over about 0.1 eV.", "A label such as Au1 counts that element's sites, in the structure's order.", "The formation energy is relative to fcc Sr (ferromagnetic in r²SCAN+rVV10, unlike the real metal; the moments lower that metal by about 8 meV per Sr atom), fcc Ag, fcc Au and rhombohedral Bi.", "Our list of phases has no other structure of this formula, so none was compared."], "values": {"formation_energy_eV_per_atom": -0.437, "energy_above_hull_meV_per_atom": 76, "cohesive_energy_eV_per_atom": 3.31, "band_gap_eV": 0.0, "states_at_fermi_level_per_eV_per_atom": 0.28, "unenhanced_sommerfeld_coefficient_mJ_per_K2_per_mol_of_atoms": 0.65, "density_g_per_cm3": 10.28, "volume_Å3_per_atom": 27.62, "magnetic_order": "none", "formation_energy_with_spin_orbit_eV_per_atom": -0.411, "band_gap_with_spin_orbit_eV": 0.0, "states_at_fermi_level_with_spin_orbit_per_eV_per_atom": 0.24, "dimensions_of_bonding": 3, "is_polar": false, "nearest_neighbours_Å": {"Au–Bi": 2.72, "Ag–Bi": 2.88, "Sr–Bi": 3.6}, "neighbours": {"Sr": "8 Bi (4 at 3.60 and 4 at 3.97 Å), 6 Au (4 at 3.66 and 2 at 3.76 Å) and 2 Ag at 3.76 Å [1 more Bi at 4.53 Å]", "Ag": "4 Bi at 2.88 Å, 4 Au at 3.37 Å and 4 Sr at 3.76 Å", "Au1": "4 Bi at 2.88 Å, 4 Ag at 3.37 Å and 4 Sr at 3.76 Å", "Au2": "5 Bi (1 at 2.72 and 4 at 2.95 Å) and 4 Sr at 3.66 Å", "Bi1 and Bi2": "4 Au at 2.95 Å, 4 Bi at 3.37 Å and 4 Sr at 3.97 Å [distorted cuboctahedron]", "Bi3": "3 Au (1 at 2.72 and 2 at 2.88 Å), 2 Ag at 2.88 Å and 4 Sr at 3.60 Å"}, "lowest_mixture_of_other_formulas": [{"formula": "SrAuBi", "space_group": "P6_3/mmc", "share_of_atoms": 0.6, "formation_energy_eV_per_atom": -0.83}, {"formula": "AgAu", "space_group": "P4/mmm", "share_of_atoms": 0.2, "formation_energy_eV_per_atom": -0.078, "structure_is_by_analogy": true}, {"formula": "Bi", "share_of_atoms": 0.2}], "energy_above_that_mixture_meV_per_atom": 76}, "structure": {"cell": {"a": 4.762, "c": 12.18}, "sites": [["Sr", "2g", 0, 0.5, 0.239], ["Ag", "1a", 0, 0, 0], ["Au", "1b", 0.5, 0.5, 0], ["Au", "2g", 0, 0.5, 0.6434], ["Bi", "1c", 0.5, 0.5, 0.5], ["Bi", "1d", 0, 0, 0.5], ["Bi", "2g", 0, 0.5, 0.8667]], "relaxed_in": "r²SCAN+rVV10", "before_relaxation": {"source": "a calculated one from the Alexandria database", "space_group": "P-4m2", "cell": {"a": 4.821, "c": 12.437}, "sites": [["Sr", "2g", 0, 0.5, 0.2415], ["Ag", "1a", 0, 0, 0], ["Au", "1b", 0.5, 0.5, 0], ["Au", "2g", 0, 0.5, 0.6449], ["Bi", "1c", 0.5, 0.5, 0.5], ["Bi", "1d", 0, 0, 0.5], ["Bi", "2g", 0, 0.5, 0.8672]]}}, "notes_on_the_results": {"notes": ["DFT reaches this structure both by itself and after a learned potential has taken the relaxation's first steps. No distortion of lower symmetry was looked for, except any that an order of spins or orbitals brings, so the crystal may be unstable against one.", "No lower state came from starting with parallel spins.", "Its electrons could fill whole bands, but these overlap the next by at least 1.03 eV."], "on_the_method": {"known_error": "On compounds with a large volume per atom in our tests, it missed measured formation enthalpies by 0.06 eV per atom and volumes by 1.7% on average. Its competing phases and elements may have used any of our builds. Put on one zero, their energies agreed within 0.13 meV per atom in nine of ten, but about one magnetic run in fifty ended in another state."}}, "run_times": {"relaxation_and_ground_state": ["The learned potential PET-MAD, first guess at the structure, which DFT may not use (10 atoms): 21 s on 4 vCPUs (AMD EPYC).", "r²SCAN+rVV10 single point, 6 runs (10 atoms): from 15 s (32 k-points, spin-polarised) to 25 s (324 k-points) on 4 vCPUs (AMD EPYC), summing to 1.9 min.", "r²SCAN+rVV10 relaxation (10 atoms, 128 k-points, 5 steps): 15 s on 16 vCPUs (AMD EPYC).", "r²SCAN+rVV10 relaxation (10 atoms, 64 k-points, 4 steps): 23 s on 4 vCPUs (AMD EPYC).", "r²SCAN+rVV10 single point with band energies (10 atoms, 192 k-points, bands at 104 k-points): 17 s on 16 vCPUs (AMD EPYC).", "r²SCAN+rVV10 single point with density of states (10 atoms, 72 k-points, 576-point k-mesh for the density of states): 16 s on 16 vCPUs (AMD EPYC).", "r²SCAN+rVV10+SOC single point with density of states (10 atoms, 72 k-points, 576-point k-mesh for the density of states): 38 s on 16 vCPUs (AMD EPYC).", "Together these used 33 vCPU-minutes."]}}